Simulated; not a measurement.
{"series": "Capture at the (+1/0) level of Sr_Hf in Hf₀.₅Zr₀.₅O₂ in hafnia's polar orthorhombic form, with Hf and Zr in alternate (001) planes, alone and with a neighbouring defect", "what_changes": "the neighbour", "about": "These values are gathered from the members' own records, and the series may have further members that aren't given here. A pair of members is compared in the methods that have both. The methods disagree on it if two put it in opposite orders, each by more than any stated margin, and it's otherwise too close to tell if one is within that margin. Signs are counted likewise. A percentage is null where the mean size is within the margin. Agreement between methods doesn't show that they're right.", "quantities": [{"quantity": "the level above the valence band, in eV", "methods_and_checks": ["DFT, in supercells of 120 to 224 sites, with the screened hybrid HSE06, r²SCAN with 1/ε∞ of exact exchange (DD-r²SCAN), the middle-range hybrid HISS and plain r²SCAN. Each has its own band edges and its own curves, along the line between the two charges' minima. A small v is a vacancy. HSE06's levels passed their lab check, missing 55 measured ones, mostly in Si, Ge and GaN, by 0.13 eV on average (10% of the gap), while HISS's and r²SCAN's failed it. HSE06's differences within a host missed by 0.14 eV, nearly their own mean size, its only three in oxides were about 0.4 eV too shallow, and no gate oxide or silicon nitride was checked."], "members": [{"member": "Sr_Hf", "note": "Its own record has further notes. The search for starts, in HSE06 or r²SCAN, met a state well under its own lowest Sr_Hf(+1), at this charge or another, in which the host had rearranged further or another defect had formed. That state wasn't taken as a start.", "HSE06": 0.71}, {"member": "Sr_Hf–v_O", "note": "It lies on site 2 of O's 4 kinds (2 Hf and 1 Zr at a mean 2.11 Å in the crystal). +1 is never the stable charge. Its own record has further notes.", "HSE06": 0.67, "HISS": 1.09, "r²SCAN": 0.03}, {"member": "Sr_Hf–H_i", "note": "0 is never the stable charge. Its own record has further notes.", "HSE06": 1.32, "DD-r²SCAN": 1.49, "r²SCAN": 0.3}, {"member": "C_O–Sr_Hf", "note": "It lies on site 1 of O's 4 kinds (1 Hf and 2 Zr at a mean 2.11 Å in the crystal). +1 is never the stable charge. Its own record has further notes. In C_O–Sr_Hf(+1), C has left its site. In C_O–Sr_Hf(0), C has left its site.", "HSE06": 2.95, "DD-r²SCAN": 3.35, "HISS": 3.56, "r²SCAN": 2.16}, {"member": "F_O–Sr_Hf", "note": "It lies on site 1 of O's 4 kinds (1 Hf and 2 Zr at a mean 2.11 Å in the crystal). 0 is never the stable charge. Its own record has further notes.", "HSE06": 1.33, "DD-r²SCAN": 1.5, "HISS": 1.9}, {"member": "Mg_Hf–Sr_Hf", "note": "Its own record has further notes."}, {"member": "Sc_Hf–Sr_Hf", "note": "Its own record has further notes. The search for starts, in HSE06 or r²SCAN, met a state well under its own lowest Sc_Hf–Sr_Hf(+1), at this charge or another, in which the host had rearranged further or another defect had formed. That state wasn't taken as a start. The search for starts, in HSE06 or r²SCAN, met a state well under its own lowest Sc_Hf–Sr_Hf(0), at this charge or another, in which the host had rearranged further or another defect had formed. That state wasn't taken as a start.", "HSE06": 0.67, "DD-r²SCAN": 1.01, "HISS": 1.12, "r²SCAN": 0.02}, {"member": "Sr_Hf–Ti_Hf", "note": "Its own record has further notes.", "HSE06": 0.69, "DD-r²SCAN": 1.04, "HISS": 1.07, "r²SCAN": 0.09}, {"member": "Sr_Hf–Sr_Hf", "HSE06": 0.76, "DD-r²SCAN": 1.13, "HISS": 1.22, "r²SCAN": 0.12}, {"member": "Sr_Hf–Y_Hf", "note": "Its own record has further notes. The search for starts, in HSE06 or r²SCAN, met a state well under its own lowest Sr_Hf–Y_Hf(+1), at this charge or another, in which the host had rearranged further or another defect had formed. That state wasn't taken as a start. The search for starts, in HSE06 or r²SCAN, met a state well under its own lowest Sr_Hf–Y_Hf(0), at this charge or another, in which the host had rearranged further or another defect had formed. That state wasn't taken as a start.", "HSE06": 0.67, "DD-r²SCAN": 1.03, "r²SCAN": 0.07}, {"member": "Sr_Hf–Y_Zr", "note": "Its own record has further notes.", "HSE06": 0.68, "DD-r²SCAN": 1.04, "r²SCAN": 0.09}, {"member": "La_Hf–Sr_Hf", "note": "Its own record has further notes. The search for starts, in HSE06 or r²SCAN, met a state well under its own lowest La_Hf–Sr_Hf(+1), at this charge or another, in which the host had rearranged further or another defect had formed. That state wasn't taken as a start.", "HSE06": 0.65, "DD-r²SCAN": 1.03, "HISS": 1.13, "r²SCAN": 0.03}, {"member": "La_Zr–Sr_Hf", "note": "Its own record has further notes. The search for starts, in HSE06 or r²SCAN, met a state well under its own lowest La_Zr–Sr_Hf(+1), at this charge or another, in which the host had rearranged further or another defect had formed. That state wasn't taken as a start.", "HSE06": 0.63, "DD-r²SCAN": 1.0, "HISS": 1.09, "r²SCAN": 0.02}, {"member": "Sr_Hf–Ta_Hf", "note": "0 is never the stable charge. Its own record has further notes.", "HSE06": 1.28, "DD-r²SCAN": 1.45, "HISS": 1.84}, {"member": "Sr_Hf–W_Hf", "note": "+1 is never the stable charge.", "DD-r²SCAN": 1.17, "HISS": 1.26, "r²SCAN": 0.16}]}, {"quantity": "the mean of the two charges' relaxation energies, in eV"}, {"quantity": "the classical barrier to capturing an electron, in eV, where the level is in the gap and the curves give one under 2.5", "methods_and_checks": ["DFT, in supercells of 120 to 224 sites, with the screened hybrid HSE06, r²SCAN with 1/ε∞ of exact exchange (DD-r²SCAN), the middle-range hybrid HISS and plain r²SCAN. Each has its own band edges and its own curves, along the line between the two charges' minima. A small v is a vacancy. These missed their lab check: half of 16 in HSE06 were 0.12 to 2.3 eV where the measured activation energy is under 0.09, so a high one doesn't show that the real capture is slow."], "members": [{"member": "Sr_Hf", "note": "Its own record has further notes."}, {"member": "Sr_Hf–v_O", "note": "It lies on site 2 of O's 4 kinds (2 Hf and 1 Zr at a mean 2.11 Å in the crystal). +1 is never the stable charge. Its own record has further notes."}, {"member": "Sr_Hf–H_i", "note": "0 is never the stable charge. Its own record has further notes. HSE06's and HISS's rest on an extended curve.", "HSE06": 0.0, "HISS": 0.0}, {"member": "C_O–Sr_Hf", "note": "It lies on site 1 of O's 4 kinds (1 Hf and 2 Zr at a mean 2.11 Å in the crystal). +1 is never the stable charge. Its own record has further notes. In C_O–Sr_Hf(+1), C has left its site. In C_O–Sr_Hf(0), C has left its site."}, {"member": "F_O–Sr_Hf", "note": "It lies on site 1 of O's 4 kinds (1 Hf and 2 Zr at a mean 2.11 Å in the crystal). 0 is never the stable charge. Its own record has further notes. HSE06's, DD-r²SCAN's and HISS's rest on an extended curve.", "HSE06": 0.0, "HISS": 0.0}, {"member": "Mg_Hf–Sr_Hf", "note": "Its own record has further notes."}, {"member": "Sc_Hf–Sr_Hf", "note": "Its own record has further notes. HSE06's, DD-r²SCAN's and HISS's rest on an extended curve. In HSE06, DD-r²SCAN and HISS Sc_Hf–Sr_Hf(0) changes its electronic state on the way to the conduction band, probably as its remaining hole hops to the carrier's atom."}, {"member": "Sr_Hf–Ti_Hf", "note": "Its own record has further notes. HSE06's and r²SCAN's rest on an extended curve."}, {"member": "Sr_Hf–Sr_Hf", "note": "r²SCAN's rests on an extended curve."}, {"member": "Sr_Hf–Y_Hf", "note": "Its own record has further notes. HSE06's, DD-r²SCAN's and HISS's rest on an extended curve."}, {"member": "Sr_Hf–Y_Zr", "note": "Its own record has further notes. HSE06's, DD-r²SCAN's and HISS's rest on an extended curve."}, {"member": "La_Hf–Sr_Hf", "note": "Its own record has further notes. HSE06's rests on an extended curve."}, {"member": "La_Zr–Sr_Hf", "note": "Its own record has further notes. HSE06's, DD-r²SCAN's and HISS's rest on an extended curve."}, {"member": "Sr_Hf–Ta_Hf", "note": "0 is never the stable charge. Its own record has further notes. HSE06's, DD-r²SCAN's and HISS's rest on an extended curve.", "HSE06": 0.0, "HISS": 0.0}, {"member": "Sr_Hf–W_Hf", "note": "+1 is never the stable charge. HSE06's, DD-r²SCAN's and r²SCAN's rest on an extended curve."}]}, {"quantity": "the classical barrier to capturing a hole, in eV, where the level is in the gap and the curves give one under 2.5", "methods_and_checks": ["DFT, in supercells of 120 to 224 sites, with the screened hybrid HSE06, r²SCAN with 1/ε∞ of exact exchange (DD-r²SCAN), the middle-range hybrid HISS and plain r²SCAN. Each has its own band edges and its own curves, along the line between the two charges' minima. A small v is a vacancy. These missed their lab check: half of 16 in HSE06 were 0.12 to 2.3 eV where the measured activation energy is under 0.09, so a high one doesn't show that the real capture is slow."], "members": [{"member": "Sr_Hf", "note": "Its own record has further notes. HSE06's, DD-r²SCAN's and r²SCAN's rest on an extended curve."}, {"member": "Sr_Hf–v_O", "note": "It lies on site 2 of O's 4 kinds (2 Hf and 1 Zr at a mean 2.11 Å in the crystal). +1 is never the stable charge. Its own record has further notes. HSE06's, DD-r²SCAN's, HISS's and r²SCAN's rest on an extended curve.", "HSE06": 0.07, "HISS": 0.02}, {"member": "Sr_Hf–H_i", "note": "0 is never the stable charge. Its own record has further notes."}, {"member": "C_O–Sr_Hf", "note": "It lies on site 1 of O's 4 kinds (1 Hf and 2 Zr at a mean 2.11 Å in the crystal). +1 is never the stable charge. Its own record has further notes. In C_O–Sr_Hf(+1), C has left its site. In C_O–Sr_Hf(0), C has left its site."}, {"member": "F_O–Sr_Hf", "note": "It lies on site 1 of O's 4 kinds (1 Hf and 2 Zr at a mean 2.11 Å in the crystal). 0 is never the stable charge. Its own record has further notes."}, {"member": "Mg_Hf–Sr_Hf", "note": "Its own record has further notes. HSE06's, DD-r²SCAN's and r²SCAN's rest on an extended curve."}, {"member": "Sc_Hf–Sr_Hf", "note": "Its own record has further notes. HSE06's, DD-r²SCAN's and r²SCAN's rest on an extended curve.", "HSE06": 0.06, "HISS": 0.02}, {"member": "Sr_Hf–Ti_Hf", "note": "Its own record has further notes. HSE06's, DD-r²SCAN's, HISS's and r²SCAN's rest on an extended curve.", "HSE06": 0.06, "HISS": 0.02}, {"member": "Sr_Hf–Sr_Hf", "note": "HSE06's, DD-r²SCAN's and r²SCAN's rest on an extended curve."}, {"member": "Sr_Hf–Y_Hf", "note": "Its own record has further notes. HSE06's, DD-r²SCAN's and r²SCAN's rest on an extended curve.", "HSE06": 0.06}, {"member": "Sr_Hf–Y_Zr", "note": "Its own record has further notes. HSE06's, DD-r²SCAN's, HISS's and r²SCAN's rest on an extended curve.", "HSE06": 0.07, "HISS": 0.02}, {"member": "La_Hf–Sr_Hf", "note": "Its own record has further notes. HSE06's, DD-r²SCAN's and r²SCAN's rest on an extended curve."}, {"member": "La_Zr–Sr_Hf", "note": "Its own record has further notes. HSE06's, DD-r²SCAN's and r²SCAN's rest on an extended curve.", "HSE06": 0.06}, {"member": "Sr_Hf–Ta_Hf", "note": "0 is never the stable charge. Its own record has further notes."}, {"member": "Sr_Hf–W_Hf", "note": "+1 is never the stable charge. HSE06's, DD-r²SCAN's and r²SCAN's rest on an extended curve."}]}]}